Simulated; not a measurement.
{"material": "bilayer Pt₂TlS₃", "family": "bilayers of layered halides, oxides and other crystals", "design": {"layer": "Pt2TlS3"}, "joint": "bilayer Pt₂TlS₃", "method": "Two layers in vacuum, at 0 K, with their atoms and lattice relaxed in r²SCAN+rVV10 (PAW, 500 eV, and 700 eV for the lattice). They are also pressed up to 1.2 Å closer and relaxed again, and the lower minimum is kept. Stiffnesses are those between the layers' centres of mass, with each plane of atoms free to move as a whole, and that for shear is the mean of two directions. The parted layers keep the joint's lattice. Where a crystal has two unlike gaps that alternate, only one is calculated. Band gaps are found on a k-mesh, where any spin–orbit shift is r²SCAN's, and any shift to HSE06 is interpolated from a mesh that may be coarser. Energies and forces have no spin–orbit coupling or dipole correction. No other stacking, magnetic order or charge-density wave is sought.", "check_against_measurements": {"summary": "The gap was compared with those of 43 bulk crystals (Crystallography Open Database), 36 of them with halogens outermost. On the 40 that gave a value it was 0.02 Å too wide on average, and 0.11 Å off in a change between two of them, against 1.0 Å for predicting none. Only three had gaps under 2 Å, which came out about 0.16 Å too narrow, and without them the error is 0.09 Å against 0.46. All but one had at most 8 atoms in a layer's cell, as only half of the list does. The comparison leaves out hydroxides, which are unchecked, and five layers with pnictogens outermost that had been compared earlier, one of which was 1.1 Å wider than its bulk crystal. The stiffnesses were compared with 13 crystals' each, nearly all from a bulk crystal's elastic constants or vibrations, which needn't be a bilayer's. A change in the shear stiffness was off by a factor of 2.3, against 2.7 for predicting none, and one in the normal stiffness by a factor of 2.6, which is no better than predicting none. Without that same pnictogen the factors are 1.5 and 1.9. The work of separation is unchecked.", "properties": {"gap between the layers": {"bar": "met", "least_change_taken_as_resolved": "0.35 Å"}}, "failed": {"normal stiffness": "an error in a change of 0.96 in the logarithm, against a bar of 0.25 and 0.88 for predicting no change"}}, "start": "The layers began as they lie in a library's structure of the crystal, in space group 164, which a learned potential had relaxed. Their gap began at 1.51 Å. Once relaxed, they were pressed 0.9 Å closer and relaxed again, which led to the same energy, within 0.002 J/m².", "spins": "The calculation has no spin polarisation.", "k_mesh": [9, 9], "values": {"normal_stiffness_GPa_per_nm": 66.7, "breathing_mode_per_cm": 26.0, "breathing_mode_share_of_rigid_motion": 0.95, "shear_stiffness_GPa_per_nm": 38.2, "shear_modes_per_cm": [19.8, 19.8], "gap_between_outermost_nuclei_angstrom": 1.405, "nearest_atoms": "Tl–S", "nearest_distance_angstrom": 3.17, "work_of_separation_J_per_m2": 0.478, "rigid_pull_angstrom_and_J_per_m2": [[-0.3595, 0.0806], [-0.1795, 0.0167], [0.0005, 0.0], [0.1805, 0.0118], [0.3605, 0.0399], [0.5405, 0.0763], [0.7205, 0.116], [0.9005, 0.1557], [1.0805, 0.1936]], "one_layer_as_it_lies_in_the_joint": {"method": "HSE06 plus r²SCAN's spin–orbit shift", "band_gap_eV": 2.01}, "bilayer": {"method": "HSE06 plus r²SCAN's spin–orbit shift", "band_gap_eV": 1.94}}, "structure_before_relaxing": {"lattice_angstrom": [[7.1945, 0.0, 0.0], [-3.5972, 6.2306, 0.0], [0.0, 0.0, 25.92]], "symbols": ["Tl", "Pt", "Pt", "Pt", "S", "S", "Tl", "S", "S", "S", "S", "Pt", "Tl", "Pt", "Pt", "Pt", "S", "S", "Tl", "S", "S", "S", "S", "Pt"], "positions_angstrom": [[0.0, 4.154, 7.624], [3.597, 0.0, 9.914], [1.799, 3.115, 9.914], [-1.799, 3.115, 9.914], [5.359, 1.06, 8.755], [-1.762, 5.171, 11.072], [3.597, 2.077, 12.203], [1.835, 1.06, 8.755], [1.762, 5.171, 11.072], [3.597, 4.112, 8.755], [0.0, 2.119, 11.072], [0.0, 0.0, 9.914], [0.0, 4.154, 13.717], [3.597, 0.0, 16.006], [1.799, 3.115, 16.006], [-1.799, 3.115, 16.006], [5.359, 1.06, 14.848], [-1.762, 5.171, 17.165], [3.597, 2.077, 18.296], [1.835, 1.06, 14.848], [1.762, 5.171, 17.165], [3.597, 4.112, 14.848], [0.0, 2.119, 17.165], [0.0, 0.0, 16.006]], "layer": [0, 0, 0, 0, 0, 0, 0, 0, 0, 0, 0, 0, 1, 1, 1, 1, 1, 1, 1, 1, 1, 1, 1, 1]}, "structure": {"lattice_angstrom": [[7.0742, 0.0, 0.0], [-3.5371, 6.1264, 0.0], [0.0, 0.0, 25.92]], "symbols": ["Tl", "Pt", "Pt", "Pt", "S", "S", "Tl", "S", "S", "S", "S", "Pt", "Tl", "Pt", "Pt", "Pt", "S", "S", "Tl", "S", "S", "S", "S", "Pt"], "positions_angstrom": [[0.0, 4.084, 7.839], [3.537, 0.005, 10.038], [1.773, 3.061, 10.038], [-1.773, 3.061, 10.038], [5.272, 1.04, 8.832], [-1.746, 5.092, 11.218], [3.537, 2.042, 12.257], [1.802, 1.04, 8.832], [1.746, 5.092, 11.218], [3.537, 4.046, 8.832], [0.0, 2.068, 11.218], [0.0, 0.0, 10.026], [0.0, 4.084, 13.662], [3.537, -0.005, 15.881], [1.764, 3.066, 15.881], [-1.764, 3.066, 15.881], [5.283, 1.034, 14.702], [-1.735, 5.086, 17.088], [3.537, 2.042, 18.08], [1.791, 1.034, 14.702], [1.735, 5.086, 17.088], [3.537, 4.059, 14.702], [0.0, 2.081, 17.088], [0.0, 0.0, 15.894]], "layer": [0, 0, 0, 0, 0, 0, 0, 0, 0, 0, 0, 0, 1, 1, 1, 1, 1, 1, 1, 1, 1, 1, 1, 1]}, "run_times": ["r²SCAN+rVV10 relaxation of the lattice in the DFT code, 2 runs (24 atoms): 202 to 337 s each on 16 vCPUs (AMD EPYC, Intel Xeon).", "r²SCAN+rVV10 relaxation, 3 runs (12 to 24 atoms): 23 to 60 s each on 16 vCPUs (AMD EPYC, Intel Xeon).", "r²SCAN+rVV10 single points, 10 runs (24 atoms): 20 to 980 s each on 16 vCPUs (AMD EPYC, Intel Xeon).", "r²SCAN+rVV10 band edges, 4 runs (12 to 24 atoms): 9 to 35 s each on 16 vCPUs (AMD EPYC, Intel Xeon).", "r²SCAN spin–orbit band edges (12 atoms): 101 s on 16 vCPUs (Intel Xeon).", "HSE06 band edges, 2 runs (12 to 24 atoms): 68 to 222 s each on 16 vCPUs (AMD EPYC, Intel Xeon).", "r²SCAN spin–orbit band edges (24 atoms): 111 s on 60 vCPUs (AMD EPYC)."]}